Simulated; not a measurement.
{"formula": "Cu11Mg4O15", "space_group": "Pmm2", "property": "relaxed structure and formation energy", "method": {"name": "r²SCAN+U (U = 3 eV on Cu)", "program": "dft", "known_error": "On oxides, oxysalts and halides of mono- and divalent Cu in our tests, each left out of the fit of its elements' energies, it missed measured formation enthalpies by 0.02 eV per atom on average. Its competing phases and elements may have used any of our builds. Put on one zero, their energies agreed within 0.13 meV per atom in nine of ten, but about one magnetic run in fifty ended in another state."}, "notes": ["A learned potential took the relaxation's first steps, and DFT finished it. No distortion of lower symmetry was looked for, except any that an order of spins or orbitals brings, so the crystal may be unstable against one.", "The hull is built from a list of measured and predicted phases of these elements, in the same method. Most of those were relaxed by a learned potential and then loosely by DFT, which in a few left the potential's cell as it was.", "The energies of the metals with a U, and of O₂, F₂ and Cl₂, each have a shift that is fitted to measured formation enthalpies.", "A label such as Cu1 counts that element's sites, in the structure's order.", "The formation energy is relative to Cu's fitted energy, hcp Mg and O₂'s fitted energy.", "Its gap is called direct or indirect in the zone of the magnetic cell, which is twice as large as the crystal's primitive cell and folds its bands.", "In our tests on ten oxides and oxychlorides of divalent Cu, the gap in r²SCAN with a U missed measured ones by 0.4 eV on average, and was from 1.0 too narrow to 0.4 too wide.", "r²SCAN+U can choose the wrong magnetic order, or give one to a crystal that really has none."], "caution": "Some of these results are doubtful; see the notes after them.", "values": {"formation_energy_eV_per_atom": -1.375, "energy_above_hull_meV_per_atom": 34, "band_gap_eV": 1.13, "gap_is_direct": false, "least_direct_gap_eV": 1.26, "density_g_per_cm3": 5.78, "volume_Å3_per_atom": 9.93, "magnetic_order": "antiferromagnetic", "kind_of_order_is_decided_in_this_method": true, "net_moment_μB_per_formula_unit": 0.0, "dimensions_of_bonding": 3, "is_polar": true, "nearest_neighbours_Å": {"Cu–O": 1.92, "Mg–O": 2.01}, "neighbours": {"Cu1 and Cu2": "6 O at 2.01 to 2.21 Å [CuO₆ octahedron, uneven bonds, angles 82 to 96°]", "Cu3 and Cu4": "6 O (4 at 1.92 to 2.00 and 2 at 2.54 to 2.76 Å) [CuO₆ octahedron, uneven bonds, angles 81 to 98°]", "Cu5, Cu7 and Cu8": "5 O (4 at 1.93 to 2.00 and 1 at 2.53 Å) [1 more O at 2.83 to 2.85 Å]", "Cu6, Cu9, Cu10, Cu11 and Cu12": "6 O (4 at 1.92 to 2.00 and 2 at 2.54 to 2.82 Å) and 2 Cu at 2.80 Å", "Mg1, Mg2, Mg3, Mg4, Mg5, Mg6, Mg7 and Mg8": "6 O at 2.01 to 2.18 Å [MgO₆ octahedron, angles 83 to 96°]", "O1, O2, O3, O4, O5, O7, O9 and O10": "4 Cu (2 at 1.92 to 1.93 and 2 at 2.53 to 2.54 Å) and 2 Mg at 2.01 Å", "O6 and O8": "6 Cu (4 at 1.94 to 2.01 and 2 at 2.55 Å)", "O11, O16, O17, O19 and O20": "4 Cu (3 at 1.95 to 2.00 and 1 at 2.81 to 2.82 Å) and 2 Mg at 2.12 to 2.18 Å", "O12 and O14": "4 Cu at 1.94 to 2.21 Å and 1 Mg at 2.11 to 2.12 Å", "O13 and O15": "5 Cu (4 at 1.94 to 2.18 and 1 at 2.76 Å) and 1 Mg at 2.16 to 2.17 Å", "O18": "3 Cu (1 at 1.94 and 2 at 2.00 Å) and 2 Mg at 2.12 and 2.18 Å"}, "shortest_distances_of_other_pairs_Å": {"Cu–Mg": 2.9, "Mg–Mg": 3.18}, "lowest_mixture_of_other_formulas": [{"formula": "CuO", "space_group": "C2/c", "share_of_atoms": 0.733, "formation_energy_eV_per_atom": -0.813, "structure_is_from": "the Materials Project"}, {"formula": "MgO", "space_group": "Fm-3m", "share_of_atoms": 0.267, "formation_energy_eV_per_atom": -3.047, "structure_is_from": "the Materials Project"}], "energy_above_that_mixture_meV_per_atom": 34}, "structure": {"cell": {"a": 3.981, "b": 9.379, "c": 15.952}, "sites": [["Cu", "1a", 0, 0, 0], ["Cu", "1a", 0, 0, 0.4004], ["Cu", "2g", 0, 0.3369, 0.1624], ["Cu", "2g", 0, 0.3357, 0.7619], ["Cu", "2g", 0, 0.3366, 0.3616], ["Cu", "2g", 0, 0.3372, 0.5625], ["Cu", "2g", 0, 0.3368, 0.9613], ["Cu", "2h", 0.5, 0.1635, 0.6919], ["Cu", "2h", 0.5, 0.1647, 0.0915], ["Cu", "2h", 0.5, 0.1645, 0.492], ["Cu", "2h", 0.5, 0.1645, 0.2909], ["Cu", "2h", 0.5, 0.1647, 0.8907], ["Mg", "1a", 0, 0, 0.2007], ["Mg", "1a", 0, 0, 0.6011], ["Mg", "1a", 0, 0, 0.8008], ["Mg", "1d", 0.5, 0.5, 0.0526], ["Mg", "1d", 0.5, 0.5, 0.2531], ["Mg", "1d", 0.5, 0.5, 0.4528], ["Mg", "1d", 0.5, 0.5, 0.6534], ["Mg", "1d", 0.5, 0.5, 0.8526], ["O", "1b", 0, 0.5, 0.0349], ["O", "1b", 0, 0.5, 0.2356], ["O", "1b", 0, 0.5, 0.4351], ["O", "1b", 0, 0.5, 0.6357], ["O", "1b", 0, 0.5, 0.8347], ["O", "1c", 0.5, 0, 0.0175], ["O", "1c", 0.5, 0, 0.2183], ["O", "1c", 0.5, 0, 0.4179], ["O", "1c", 0.5, 0, 0.6184], ["O", "1c", 0.5, 0, 0.8184], ["O", "2g", 0, 0.1538, 0.7028], ["O", "2g", 0, 0.1551, 0.1043], ["O", "2g", 0, 0.1578, 0.2999], ["O", "2g", 0, 0.155, 0.5049], ["O", "2g", 0, 0.158, 0.8995], ["O", "2h", 0.5, 0.3463, 0.1504], ["O", "2h", 0.5, 0.3458, 0.3508], ["O", "2h", 0.5, 0.3463, 0.5506], ["O", "2h", 0.5, 0.3459, 0.7505], ["O", "2h", 0.5, 0.346, 0.9506]], "relaxed_in": "r²SCAN+U (U = 3 eV on Cu)", "before_relaxation": {"source": "a calculated one from the Materials Project", "space_group": "Pmm2", "cell": {"a": 4.04, "b": 9.444, "c": 16.241}, "sites": [["Cu", "1a", 0, 0, 0], ["Cu", "1a", 0, 0, 0.3999], ["Cu", "2g", 0, 0.3351, 0.1662], ["Cu", "2g", 0, 0.335, 0.7641], ["Cu", "2g", 0, 0.3358, 0.3638], ["Cu", "2g", 0, 0.3355, 0.5659], ["Cu", "2g", 0, 0.3361, 0.9636], ["Cu", "2h", 0.5, 0.1645, 0.6942], ["Cu", "2h", 0.5, 0.1648, 0.0933], ["Cu", "2h", 0.5, 0.1647, 0.4936], ["Cu", "2h", 0.5, 0.1658, 0.2926], ["Cu", "2h", 0.5, 0.1659, 0.8927], ["Mg", "1a", 0, 0, 0.2017], ["Mg", "1a", 0, 0, 0.6019], ["Mg", "1a", 0, 0, 0.803], ["Mg", "1d", 0.5, 0.5, 0.0551], ["Mg", "1d", 0.5, 0.5, 0.2552], ["Mg", "1d", 0.5, 0.5, 0.4552], ["Mg", "1d", 0.5, 0.5, 0.6553], ["Mg", "1d", 0.5, 0.5, 0.8547], ["O", "1b", 0, 0.5, 0.0332], ["O", "1b", 0, 0.5, 0.2346], ["O", "1b", 0, 0.5, 0.4334], ["O", "1b", 0, 0.5, 0.635], ["O", "1b", 0, 0.5, 0.8331], ["O", "1c", 0.5, 0, 0.0255], ["O", "1c", 0.5, 0, 0.2245], ["O", "1c", 0.5, 0, 0.4257], ["O", "1c", 0.5, 0, 0.625], ["O", "1c", 0.5, 0, 0.8246], ["O", "2g", 0, 0.1541, 0.7057], ["O", "2g", 0, 0.1579, 0.1066], ["O", "2g", 0, 0.1585, 0.3029], ["O", "2g", 0, 0.1579, 0.5071], ["O", "2g", 0, 0.1583, 0.903], ["O", "2h", 0.5, 0.3452, 0.1515], ["O", "2h", 0.5, 0.3454, 0.3518], ["O", "2h", 0.5, 0.3452, 0.5518], ["O", "2h", 0.5, 0.3457, 0.752], ["O", "2h", 0.5, 0.3458, 0.9515]]}}, "notes_on_the_results": {"notes": ["Through its 5 to 6 O, each Cu shares edges with 4 to 9 Cu and 2 to 5 Mg, and corners with 4 to 8 Cu (Cu–O–Cu 84 to 175°) and 0 to 2 Mg. Through its 6 O, each Mg shares edges with 8 to 12 Cu and 0 to 2 Mg, and corners with 2 to 6 Cu and 2 Mg (Mg–O–Mg 164°).", "Occupations of the d shells' natural orbitals, out of 1 for each spin, with U = 3 eV on Cu: Cu1, majority 1.00 × 3, 0.99 × 2 and minority 1.00 × 4, 0.32; Cu2, majority 1.00 × 3, 0.99 × 2 and minority 1.00 × 3, 0.99, 0.32; Cu3, majority 1.00 × 3, 0.99, 0.98 and minority 1.00 × 3, 0.98, 0.40; Cu4, majority 1.00 × 3, 0.99, 0.98 and minority 1.00 × 3, 0.98, 0.39. Other sites are left out.", "The electrons with a U may settle in several states, and this is the lowest that a search found in this cell."]}, "run_times": {"relaxation_and_ground_state": ["The learned potential PET-MAD, first guess at the structure, which DFT may not use (60 atoms): 12 s on 4 vCPUs (Intel Xeon).", "r²SCAN+U single point, 65 runs: from 29 s (60 atoms, 36 k-points, light settings) to 5.0 min (120 atoms, 36 k-points, spin-polarised) on 16 vCPUs (AMD EPYC), summing to 2.1 h.", "r²SCAN+U search for the lowest filling of the orbitals, 2 runs (spin-polarised, light settings): 2.9 min (120 atoms, 4 k-points) and 12 min (60 atoms, 6 k-points) on 16 vCPUs (AMD EPYC).", "r²SCAN+U relaxation, 2 runs (spin-polarised, 6 steps): 1.9 min (120 atoms, 8 k-points) and 2.5 min (60 atoms, 36 k-points) on 16 vCPUs (AMD EPYC).", "r²SCAN+U single point with band energies, 2 runs (120 atoms, 36 k-points, spin-polarised): 8.8 min (bands at 25 k-points) and 11 min (bands at 35 k-points) on 16 vCPUs (AMD EPYC).", "Together these used 43 vCPU-hours."]}}